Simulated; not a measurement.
{"formula": "Ba2CaV2O8", "space_group": "R-3m", "property": "band gap under pressure", "method": {"name": "r²SCAN, from cells of slightly less and more volume with the shape and atoms relaxed, at 0 K", "program": "dft", "known_error": "In our tests of r²SCAN on nine mostly stiff crystals without moments, the gap's dE/d ln V was on average 1.0 eV from the measured one and its dE/dP 7 meV per GPa, though a soft crystal's error per GPa can be many times that."}, "notes": ["The remaining notes are on the crystal's structure and ground state.", "In our tests on thirteen oxides of pentavalent V, the gap in r²SCAN was from 13% narrower than the measured one to 30% wider, and more often wider."], "values": {"gap_slope_with_pressure_meV_per_GPa": 17.8, "gap_slope_with_log_volume_eV": -1.45, "least_direct_gap_slope_with_log_volume_eV": -1.55, "hydrostatic_bulk_modulus_GPa": 81.8}, "structure": {"cell": {"a": 5.711, "c": 20.779}, "sites": [["Ba", "6c", 0, 0, 0.2014], ["Ca", "3a", 0, 0, 0], ["V", "6c", 0, 0, 0.4006], ["O", "6c", 0, 0, 0.3203], ["O", "18h", 0.1685, 0.8315, 0.0939]], "relaxed_in": "r²SCAN", "starting_structure": "a calculated one from the Open Quantum Materials Database"}, "ground_state": {"method": "r²SCAN", "program": "dft", "energy_above_hull_meV_per_atom": 54, "band_gap_eV": 4.2, "magnetic_order": "none"}, "notes_on_the_results": {"notes": ["With 2% less and more volume (steps of 0.02 in ln V), and the shape and atoms relaxed, the pressure changes by +1.72 and −1.56 GPa, which is a bulk modulus of 81.8 GPa. Each 1% of volume changes a by 0.42% and c by 0.17%.", "The r²SCAN gap changes by +30 meV when squeezed and by −28 meV when stretched, so dE/d ln V is −1.45 eV and dE/dP is 17.8 meV per GPa.", "The least direct gap changes by +31 meV when squeezed and by −31 meV when stretched, so its dE/d ln V is −1.55 eV and its dE/dP is 18.9 meV per GPa."]}, "run_times": {"this_property": ["r²SCAN relaxation in a fixed cell, 5 runs (13 atoms, 196 k-points): from 5 s (2 steps) to 13 s (6 steps) on 16 vCPUs (AMD EPYC), summing to 47 s.", "r²SCAN single point with band energies, 3 runs (13 atoms, 4×4×4 k-mesh, bands at 28 k-points): 9 to 11 s each on 4 vCPUs (AMD EPYC), summing to 30 s.", "Together these used 15 vCPU-minutes."]}}